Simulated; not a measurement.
{"formula": "CdZn3Te4", "space_group": "P-43m", "property": "point defect", "of": {"defect": "Li on Zn's site"}, "method": {"name": "HSE06 supercell at one k-point, with the atoms held where r²SCAN+rVV10 left them after a search in PBEsol, and corrected for its size", "program": "VASP 6.6.1, with our DFT code for the band gap and the permittivities, and pydefect 0.10.1 for the correction", "known_error": "Only two deep acceptors' levels were checked, which were 0.06 and 0.13 eV deeper than measured."}, "notes": ["Charges from +1 to −1 were calculated, in a supercell of 48 atoms whose images lie 10.7 Å apart. There, at one mean-value k-point, away from Γ, VASP relaxed seven defect structures with PBEsol, and then, with r²SCAN+rVV10, the best at each charge that the defect held. A relaxation stops, often at its first step in the second functional, once it is predicted to gain under 4 meV more in the first or 8 meV in the second, and that gain is counted. One that runs out of steps may have up to 50 meV left. The size correction (after Kumagai and Oba) uses a static permittivity of 10.5.", "Only the nearest neighbours are listed, so longer bonds may be left out.", "A shallow level's depth isn't the hybrid's own, since the model takes its mass and permittivity from the study in r²SCAN.", "The remaining notes are on the crystal's structure and ground state.", "The gap in r²SCAN+rVV10 is typically 20 to 30% too narrow, by our tests.", "With spin–orbit coupling a gap in r²SCAN+rVV10 is usually too narrow, so it needn't be nearer the real one than the gap without."], "structure": {"cell": {"a": 6.192}, "sites": [["Cd", "1a", 0, 0, 0], ["Zn", "3c", 0, 0.5, 0.5], ["Te", "4e", 0.2598, 0.2598, 0.2598]], "relaxed_in": "r²SCAN+rVV10", "starting_structure": "an ordered model of a disordered alloy, made by putting other elements into a structure from the Materials Project or the Crystallography Open Database and relaxing it with the learned potential PET-OMat"}, "values": {"host_band_gap_eV": 2.04, "stable_charges": [0, -1], "transition_levels": [{"charges": "0/-1", "above_valence_band_eV": 0.08, "below_conduction_band_eV": 1.96, "kind": "shallow acceptor"}]}, "ground_state": {"method": "r²SCAN+rVV10", "program": "our DFT code", "energy_above_hull_meV_per_atom": 11, "magnetic_order": "none"}, "notes_on_the_results": {"notes": ["VASP then ran HSE06 on two of the defect's structures and on the perfect cell, with the atoms held. Those are the states that were stable in r²SCAN or might become so, and the hybrid hasn't tested any other charge. The valence-band top is the perfect cell's highest level, moved by r²SCAN's step from its k-point to the true top, and the gap of 2.0 eV is HSE06's by our DFT code. These values leave out spin–orbit coupling, which narrows the ground state's gap by 0.27 eV.", "As the Fermi level rises through the gap, the defect's charge goes from 0 to −1. (0/−1) is shallow: no deeper state of its hole was found, and a hydrogen-like model with a calculated band mass of 0.63 free-electron masses binds it by roughly 0.078 eV. No positive state was found to be stable in the gap.", "Counting from the valence-band top, the study from r²SCAN+rVV10's energies, in the same gap, has (0/−1) shallow, about 0.078 eV from the valence-band top by a hydrogen-like model.", "At a charge of −1, it has 4 Te at 2.69 Å, where Zn had 4 Te at 2.65 Å."]}, "run_times": {"this_property": ["Our DFT code, r²SCAN single point, 2 runs (8 atoms): 6 s (54 k-points) and 10 s (256 k-points) on 4 vCPUs (AMD EPYC).", "Our DFT code, r²SCAN single point with band energies, 3 runs (8 atoms): from 6 s (5×5×5 k-mesh, bands at 4 k-points) to 10 s (54 k-points, bands at 19 k-points) on 4 vCPUs (AMD EPYC), summing to 25 s.", "Our DFT code, HSE06 single point with band energies (8 atoms, 54 k-points, bands at 1 k-point): 18 s on 16 vCPUs (AMD EPYC).", "Our DFT code, r²SCAN DFPT Γ-point phonons, permittivity and Born charges with their ground state (8 atoms, 54 k-points, 6×6×6 k-mesh for the density and further k-points of its own for the field's response): 75 s on 4 vCPUs (AMD EPYC).", "pydefect, finite-size charge corrections, 7 runs: 2 to 3 s each on 4 vCPUs (AMD EPYC), summing to 16 s.", "Its runs, timed or not, include those on the perfect crystal, and the semilocal search for the defect's structures."]}}